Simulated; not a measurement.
{"formula": "CoI2", "space_group": "P-3m1", "property": "the gap and the moments in a hybrid functional", "method": {"name": "a hybrid functional, starting from the crystal as relaxed in r²SCAN+U+rVV10 (U = 2.3 eV on Co)", "program": "dft", "settings": {"hybrid": "PBE0"}, "run_in": "PBE0", "as_run": ["The DFT code calculated the crystal as relaxed in r²SCAN+U+rVV10, with no atom moved and in its magnetic order, in PBE0, which has 25% exact exchange at every range, with the rest of exchange and correlation from PBE."], "in_general": "Bands and any moments are made self-consistent in the hybrid from the ground state's magnetic order, with atoms held and without spin–orbit coupling. The less a crystal screens, the more exact exchange it needs. In our tests against 125 nonmagnetic solids' measured gaps, HSE06 was mostly nearer where PBE0 gave under 5 eV, which averaged 0.5 too wide. PBE0 was nearer above. Beyond 6.5 eV both fell short. The DFT code gives the levels and the moments, and our own scripts find the band edges among them.", "caveats": ["Spin–orbit coupling, which is left out, may narrow this gap. In our tests on 207 iodides, pooled over methods from PBE and r²SCAN to hybrids and G₀W₀, it took 0.2 eV off the gap in the median, and up to 0.5."]}, "values": {"band_gap_by_PBE0_in_eV": 3.42}, "structure": {"cell": {"a": 4.039, "c": 6.642}, "sites": [["Co", "1a", 0, 0, 0], ["I", "2d", "1/3", "2/3", 0.2357]], "relaxed_in": "r²SCAN+U+rVV10 (U = 2.3 eV on Co)", "starting_structure": "a calculated one from the Materials Project"}, "notes_on_the_results": {"notes": ["The DFT code calculated the crystal as relaxed in r²SCAN+U+rVV10, with no atom moved and in its magnetic order, in PBE0, which has 25% exact exchange at every range, with the rest of exchange and correlation from PBE.", "Band gap (PBE0): 3.42 eV, indirect. The least direct gap is 3.44 eV. That is in the zone of the magnetic cell, which is twice as large as the crystal's primitive cell and folds its bands. Spin–orbit coupling, which is left out, may narrow this gap. In our tests on 207 iodides, pooled over methods from PBE and r²SCAN to hybrids and G₀W₀, it took 0.2 eV off the gap in the median, and up to 0.5. r²SCAN+U+rVV10's own gap is 2.00 eV, and its least direct gap is 2.02 eV.", "Moments in PBE0: Co 2.65 (2.62 before) μB, with a net moment of 0.00 μB per formula unit."]}, "run_times": {"this_calculation": ["PBE0 single point with band energies (6 atoms, 50 k-points, bands at 5 k-points, spin-polarised): 91 s on 16 vCPUs (AMD EPYC)."]}}